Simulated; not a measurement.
{"formula": "La2Zn2O5", "space_group": "Pnma", "property": "self-trapping of a carrier as a small polaron", "of": {"carrier": "hole"}, "method": {"name": "r²SCAN supercell at one k-point, searched from several distortions in PBEsol, with the carrier's self-interaction avoided by taking its energy from an orbital of the distorted, neutral cell and its forces from a run with a twentieth of it, and corrected for the cell's size", "program": "VASP 6.6.1, with our DFT code for the permittivities, and pydefect 0.10.1 for the correction", "known_error": "In 34 cases in oxides and halides, of which only three were free holes, it agreed with measurement on whether a carrier traps itself."}, "notes": ["The remaining notes are on the crystal's structure and ground state.", "The gap of an oxide of Zn, Cd, In or tetravalent Sn in r²SCAN is often half the real one."], "values": {"trapping_energy_eV": null}, "structure": {"cell": {"a": 5.545, "b": 15.868, "c": 5.682}, "sites": [["La", "8d", 0.0288, 0.1133, 0.4882], ["Zn", "4a", 0, 0, 0], ["Zn", "4c", 0.0439, 0.25, 0.9487], ["O", "4c", 0.399, 0.25, 0.8775], ["O", "8d", 0.0353, 0.6415, 0.9189], ["O", "8d", 0.2143, 0.5174, 0.2878]], "relaxed_in": "r²SCAN", "starting_structure": "a calculated one from the Alexandria database"}, "ground_state": {"method": "r²SCAN", "program": "our DFT code", "energy_above_hull_meV_per_atom": 52, "magnetic_order": "none"}, "notes_on_the_results": {"notes": ["The supercell has 144 atoms, and its images lie 11.4 Å apart. In that cell, at one mean-value k-point, away from Γ, VASP relaxed six starting distortions with PBEsol, and then with r²SCAN the two lowest that stayed localised. In r²SCAN, at that k-point, the undistorted cell's highest filled orbital is 62% on O and 36% on Zn, counting only what lies within spheres about the atoms. The hole's level is the energy of the highest filled orbital of the distorted, neutral cell.", "Self-trapping energy: not settled, since not every starting structure's relaxation finished, and one that didn't might have led to the lowest state.", "In the lowest localised structure that was reached in r²SCAN, by a relaxation that didn't finish, the hole gains 0.15 eV over a free one at the valence-band top, and its level lies 1.02 eV above that edge. That energy includes anything that the crystal would gain by the same distortion without the hole. These numbers, and the structure below, are only for information and may be wrong.", "13% of its orbital is on one Zn, with 29% in all on four O nearby. The Zn's 6 bonds to O, of 2.01 to 2.30 Å, change by between −0.07 and +0.03 Å.", "These energies already include pydefect's correction for the cell's small size, mostly for the ions' polarisation beyond it. It lowers the hole's energy by 0.31 eV and deepens its level by 0.57 eV, but those parts depend on the supercell. The correction uses a high-frequency permittivity of 4.4 to 4.5 by axis, and a static permittivity of 23 to 27 by axis."]}, "run_times": {"this_property": ["Our DFT code, r²SCAN single point (36 atoms, 18 k-points): 64 s on 4 vCPUs (AMD EPYC 7R43).", "Our DFT code, r²SCAN DFPT Γ-point phonons, permittivity and Born charges with their ground state (36 atoms, 32 k-points, further k-points of its own for the field's response): 10 s on one H100 GPU.", "pydefect, finite-size charge corrections, 8 runs: 3 to 9 s each on 4 vCPUs, summing to 48 s."]}}